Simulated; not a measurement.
{"formula": "Al2TiO5", "space_group": "Cmc2_1", "property": "Seebeck coefficient against doping and temperature", "of": {"carriers": "electrons"}, "method": {"name": "Boltzmann equation at a constant relaxation time, on HSE06's bands with spin–orbit coupling, as our own script fitted them to its levels and r²SCAN's", "program": "The DFT code and BoltzTraP2 26.3.1", "known_error": "In our only tests with gaps over 1 eV in r²SCAN, on three oxides and TiCoSb, whose gaps reach 2.2 eV, it fell short of all 14 measured coefficients, typically by a third. Our checks add no k-points between the lines that a note describes, so a value can occasionally be off by several times what they show, above all where many bands cross near an edge, as in a supercell."}, "notes": ["Each mass is that of one parabolic band with as many electrons and the same conductivity or Seebeck coefficient.", "While one sign of carrier conducts, the coefficient depends on how the relaxation time changes with energy, and not on its length. The second set of values has scattering in proportion to the density of states, which in doped crystals missed measurements by more, nearly always falling short, and sometimes had the wrong sign.", "Doping only moves the Fermi level in the static crystal's bands, which is crude at 10²¹ per cm³. Phonon drag and polarons are left out, and whether the crystal can be so doped or so heated isn't calculated.", "The remaining notes are on the crystal's structure and ground state.", "In a wide-gap oxide of Ti, V, Nb, Ta, Mo or W, the gap in r²SCAN is typically 0 to 15% below the measured edge of absorption, by our tests."], "caution": "Some of these results are doubtful; see the notes after them.", "structure": {"cell": {"a": 3.624, "b": 9.445, "c": 9.525}, "sites": [["Al", "4a", 0, 0.1422, 0], ["Al", "4a", 0, 0.1901, 0.3234], ["Ti", "4a", 0, 0.1263, 0.6311], ["O", "4a", 0, 0.0438, 0.449], ["O", "4a", 0, 0.0595, 0.1808], ["O", "4a", 0, 0.2465, 0.8238], ["O", "4a", 0, 0.307, 0.4955], ["O", "4a", 0, 0.3181, 0.1502]], "relaxed_in": "r²SCAN", "starting_structure": "a calculated one from the Alexandria database"}, "values": {"net_doping_per_cm3": [1e+18, 1e+19, 1e+20, 1e+21], "seebeck_coefficient_microvolt_per_K": {"300 K": [-736, -538, -340, -147], "600 K": [-795, -597, -398, -200], "900 K": [-823, -624, -426, -226]}, "seebeck_coefficient_with_scattering_by_density_of_states_microvolt_per_K": {"300 K": [-722, -523, -325, -134], "600 K": [-795, -597, -399, -205], "900 K": [-826, -628, -429, -231]}, "seebeck_coefficient_by_axis_microvolt_per_K": {"a": {"300 K": [-739, -541, -343, -151], "600 K": [-800, -602, -403, -205], "900 K": [-826, -627, -429, -229]}, "b": {"300 K": [-715, -516, -317, -113], "600 K": [-752, -553, -354, -151], "900 K": [-779, -580, -382, -181]}, "c": {"300 K": [null, null, null, null], "600 K": [null, null, null, null], "900 K": [null, null, null, null]}}, "conductivity_over_relaxation_time_1e18_per_ohm_m_s": {"300 K": [0.0084, 0.084, 0.83, 8.1], "600 K": [0.0076, 0.076, 0.76, 7.4], "900 K": [0.0069, 0.069, 0.69, 6.7]}, "conductivity_over_relaxation_time_by_axis_1e18_per_ohm_m_s": {"a": {"300 K": [0.021, 0.21, 2.1, 21], "600 K": [0.02, 0.2, 2.0, 20], "900 K": [0.019, 0.19, 1.9, 18]}, "b": {"300 K": [0.0033, 0.033, 0.33, 2.9], "600 K": [0.0023, 0.023, 0.23, 2.0], "900 K": [0.0017, 0.017, 0.17, 1.5]}, "c": {"300 K": [null, null, null, null], "600 K": [null, null, null, null], "900 K": [null, null, null, null]}}, "fermi_level_above_the_conduction_band_bottom_eV": {"300 K": [-0.17, -0.11, -0.04, 0.03], "600 K": [-0.37, -0.25, -0.13, 0.0], "900 K": [-0.6, -0.42, -0.24, -0.05]}, "conductivity_mass_in_electron_masses": {"300 K": [3.4, 3.4, 3.4, 3.5], "600 K": [3.7, 3.7, 3.7, 3.8], "900 K": [4.1, 4.1, 4.1, 4.2]}, "seebeck_mass_in_electron_masses": {"300 K": [6.6, 6.5, 6.5, 5.9], "600 K": [5.2, 5.2, 5.1, 4.8], "900 K": [4.3, 4.3, 4.2, 4.0]}, "highest_power_factor_over_relaxation_time_1e10_W_per_m_K2_s": {"300 K": 18, "600 K": 30, "900 K": 34}, "doping_at_that_power_factor_per_cm3": {"300 K": 8e+20, "600 K": 1e+21, "900 K": 1e+21}, "seebeck_coefficient_at_that_power_factor_microvolt_per_K": {"300 K": -165, "600 K": -200, "900 K": -226}, "gap_of_these_bands_eV": 5.03}, "ground_state": {"method": "r²SCAN", "program": "dft", "energy_above_hull_meV_per_atom": 34, "magnetic_order": "none"}, "notes_on_the_results": {"notes": ["The bands are r²SCAN's, corrected by a fit to HSE06's own levels at 50 k-points. Near the edges the fit misses a point that is left out of it by about 3 meV, on average.", "The bands have a gap of 5.03 eV, against a gap of 3.73 eV in r²SCAN with spin–orbit coupling.", "Within 0.3 eV of their bottom, the conduction bands have minima at the zone-boundary point k = (0, 1, 0) (one valley) and at the zone-boundary point k = (0, 1, 0.5) (one valley). Here k is in the reciprocal axes of the conventional cell. Valleys with a barrier of under 15 meV between them count as one. Where two bands cross, the interpolation can make the crossing look like a valley.", "The sums count the calculated bands' states within 1.2 eV of the band edges, with BoltzTraP2's limit on the Fermi function's argument (fd._FD_XMAX) set to 60. For the second set, our script finds the mean squared velocity at each energy in bins of 0.005 meV, on up to eight randomly shifted k-meshes.", "BoltzTraP2 interpolated the bands from 621 k-points that symmetry leaves distinct, and misses further points near the edges by about 2 meV. The crystal's lattice planes lie up to 9.5 Å apart, so each k-point near a band edge was put on a line of 12 across the zone, at right angles to those planes. As a check, the sums were repeated with lines of half as many, and with a Fourier series that is smoother from one line to the next, each time with other random shifts. That changes the given tables of Seebeck coefficients and conductivities by 3% or less, with a coefficient's size taken as at least 86 μV/K and at most 500. The values along an axis are null wherever it conducts under 2% as well as the best, since the fit's errors of a few meV can exceed the bands' own dispersion along it.", "The values without an axis are for grains of all orientations side by side. It can conduct under 5% as well along c as it does at best, so the coefficient there is of little use.", "The highest power factor is sought among the dopings of 10¹⁷ to 10²¹ per cm³ that give the coefficient the carriers' own sign, and leave the Fermi level within 0.5 eV of the gap. At 600 and 900 K it is still rising at one of those limits.", "The remaining notes are on the crystal's structure and ground state.", "Another structure of this formula, one from the Materials Project in space group Cmcm, lies 12 meV per atom below the crystal."]}, "run_times": {"this_property": ["r²SCAN+SOC single point with band energies, 6 runs (16 atoms, 80 k-points): from 19 s (bands at 38 k-points) to 40 s (bands at 81 k-points) on 16 vCPUs (Intel Xeon), summing to 3.0 min.", "Gaussian-process model of a hybrid's correction to the bands, 3 runs: 2 to 4 s each on 4 vCPUs (AMD EPYC), summing to 9 s.", "HSE06+SOC single point with band energies, 2 runs (16 atoms, 24 k-points, light settings): 2.4 min (bands at 22 k-points) and 2.5 min (bands at 17 k-points) on 16 vCPUs.", "r²SCAN+SOC single point with band energies, 3 runs (16 atoms, 80 k-points): from 43 s to 71 s (both of those: bands at 130 k-points) on 16 vCPUs (Intel Xeon), summing to 2.8 min.", "BoltzTraP2, band interpolation and Boltzmann transport, 3 runs (16 atoms, 32 bands): from 49 s (365 irreducible k-points) to 77 s (621 irreducible k-points) on 4 vCPUs (AMD EPYC), summing to 3.1 min.", "BoltzTraP2, band interpolation and search for valleys (16 atoms, 32 bands, 236 irreducible k-points): 6 s on 4 vCPUs (AMD EPYC).", "Together these used 3.1 vCPU-hours."]}}